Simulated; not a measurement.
{"formula": "CsCl", "space_group": "Pm-3m", "property": "an insulator's quasiparticle gap, as photoemission measures it", "method": {"name": "a repeat of G₀W₀, starting from the crystal as relaxed in r²SCAN+rVV10", "program": "VASP 6.6.1", "settings": {"start": "r²SCAN"}, "as_run": ["G₀W₀ was repeated only on a coarser k-mesh and with the smaller bases, with no estimate of the repeat's own error. The corrections for finer meshes and for the largest basis are our DFT code's in both results, and are unchecked."], "by_quantity": ["band gap, least direct gap: G₀W₀ from r²SCAN"], "the_first_calculation_in_general": "One step of many-body perturbation theory corrects a starting functional's band edges for screened exchange and correlation. Excitons, phonons and spin–orbit coupling, which usually lower absorption edges, are left out. Started from r²SCAN it averaged 0.1 eV above 24 simple solids' measured gaps, and started from HSE06 0.3, scattering by 0.2. From r²SCAN, shallow filled d levels left gaps too narrow, by 1.4 eV in CuCl and 0.5 in ZnO, probably partly because our basis is incomplete. Our DFT code calculates the quasiparticle levels. Our own scripts extrapolate them in plane waves and k-points, interpolate the corrections onto the crystal's denser bands, and for heavy atoms may estimate spin–orbit coupling from its effect in r²SCAN."}, "notes": ["VASP repeated G₀W₀ from r²SCAN on the ground state's structure, with its own PAW files, on 32 k-points. VASP also repeated the runs that extrapolate the basis, up to a cutoff of 400 eV in the screening, on a coarse mesh. The corrections for finer meshes and higher cutoffs are our DFT code's."], "caution": "Some of these results are doubtful; see the notes after them.", "values": {"band_gap_by_G₀W₀_from_r²SCAN_in_eV": 8.46, "least_direct_gap_by_G₀W₀_from_r²SCAN_in_eV": 8.46, "excess_of_the_least_direct_gap_over_the_band_gap_by_G₀W₀_from_r²SCAN_in_eV": 0}, "structure": {"cell": {"a": 4.085}, "sites": [["Cs", "1a", 0, 0, 0], ["Cl", "1b", 0.5, 0.5, 0.5]], "relaxed_in": "r²SCAN+rVV10", "starting_structure": "a measured one from the Crystallography Open Database"}, "notes_on_the_results": {"notes": ["Band gap by G₀W₀: 8.46 eV with VASP's runs in place of those of our DFT code, against 8.40 from our DFT code alone.", "G₀W₀ was repeated only on a coarser k-mesh and with the smaller bases, with no estimate of the repeat's own error. The corrections for finer meshes and for the largest basis are our DFT code's in both results, and are unchecked."]}, "run_times": {"this_calculation": ["VASP, G₀W₀@r²SCAN quasiparticle energies with their ground state, 4 runs (2 atoms): from 35 s (32 k-points, 160 bands, 100 eV screening cutoff) to 6.5 min (2×2×2 k-mesh, 1,248 bands, 400 eV screening cutoff) on 16 vCPUs, summing to 9.3 min."]}}